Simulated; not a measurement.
{"formula": "TlHg3Cl7", "space_group": "C2/m", "property": "spin–orbit splittings at the band edges", "method": {"name": "r²SCAN with spin–orbit coupling", "program": "dft", "known_error": "In our tests on 11 semiconductors with no atom heavier than tellurium, r²SCAN's split-off energies were typically 5% under the measured ones (in Carrier and Wei, arXiv:cond-mat/0403409), while its gaps are usually too narrow, and its spin splittings have had only one test against measurement (Sakano et al., arXiv:1205.3005)."}, "notes": ["The bands, and so the gap, were made self-consistent with spin–orbit coupling, with no atom moved.", "The crystal has an inversion, which with time reversal keeps every level twofold, so no band's spins are split.", "Coordinates of k are in the reciprocal axes of the conventional cell.", "The remaining notes are on the crystal's structure and ground state.", "Without spin–orbit coupling, the gap in r²SCAN+rVV10 of a halide of Tl or Pb is typically about 10% too narrow."], "values": {"r²SCAN_gap_without_the_coupling_eV": 2.48, "r²SCAN_gap_with_the_coupling_eV": 2.49, "valence_top_at": "zone-boundary point k = (0, 0, 0.5)", "conduction_bottom_at": "Γ", "valence_spin_splitting_meV": 0, "valence_spin_splitting_coefficient_α_eV_Å": 0, "conduction_spin_splitting_meV": 0, "conduction_spin_splitting_coefficient_α_eV_Å": 0}, "structure": {"cell": {"a": 8.617, "b": 10.854, "c": 6.304, "beta": 97.46}, "sites": [["Tl", "2a", 0, 0, 0], ["Hg", "2b", 0, 0.5, 0], ["Hg", "4h", 0, 0.2612, 0.5], ["Cl", "2c", 0, 0, 0.5], ["Cl", "4i", 0.3451, 0, 0.2788], ["Cl", "8j", 0.1608, 0.2808, 0.2232]], "relaxed_in": "r²SCAN+rVV10", "starting_structure": "a calculated one from the Alexandria database"}, "ground_state": {"method": "r²SCAN+rVV10", "program": "dft", "energy_above_hull_meV_per_atom": 22, "magnetic_order": "none"}, "notes_on_the_results": {"notes": ["Without the coupling, neither edge is a threefold level that lies clear of the other bands, so no split-off energy is given."]}, "run_times": {"this_property": ["r²SCAN single point, 2 runs (11 atoms): 13 s (36 k-points) and 21 s (144 k-points) on 4 vCPUs (Intel Xeon).", "r²SCAN single point with band energies (11 atoms, 36 k-points, bands at 92 k-points): 9 s on 16 vCPUs (Intel Xeon).", "r²SCAN single point with band energies (11 atoms, 36 k-points, bands at 10 k-points): 8 s on 4 vCPUs (AMD EPYC).", "r²SCAN+SOC single point with band energies (11 atoms, 36 k-points, with a search for the band edges over many further k-points): 14 s on 16 vCPUs (Intel Xeon).", "Together these used 8.9 vCPU-minutes."]}}